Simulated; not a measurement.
{"formula": "ZrCo4Ga3", "space_group": "R-3m", "property": "orbital make-up of the electronic states", "method": {"name": "r²SCAN, with Löwdin's projections of the states", "program": "our DFT code", "known_error": "In our tests on 61 crystals, our DFT code and VASP agreed within 0.05 eV on a centre and 1 point on a share nine times in ten, but another choice of orbitals often changes a share by 10 to 60% of itself, and typically moves a centre by 0.1 eV, or by 0.3 for an early metal's d and 0.7 for a metal's p."}, "notes": ["Our DFT code projects the states on free atoms' orbitals, made orthogonal by Löwdin's method, and our own script averages over energy, so counts and shares are approximate.", "A shell's centre is the mean energy of the middle 80% of its filled states, over all its element's atoms, and its marks are the means around their 10% and 90% points. Its count includes its share of the bonds, so a formally empty shell has one too.", "Energies are from the Fermi level, and states are counted down to −12 eV, or −17 for Zr 4d, Ga 4s and Ga 4p. A shell may have gaps between its marks, so its centre is a mean and needn't be a level. Weight in a distant band can pull a mark far out, and the centre too.", "Densities of states are of both spins, and are converged to about 5%, except beside narrow peaks and in dips. Those at the Fermi level are averaged over about 0.1 eV, so beside a steep edge they take in its tail.", "The rest of the states lies in shells that aren't named, such as most elements' outer s, or in no orbital, as between the atoms. Most metals' empty p shells aren't projected on, so their neighbours' counts and shares take in part of that weight.", "The remaining notes are on the crystal's structure and ground state.", "r²SCAN puts the magnetic metals Cr, Fe and Co too low in energy beside many of their compounds, so one that has been made can seem unstable, most of all where that element is among its competing phases.", "r²SCAN can give a metal moments that are too large, or that the real one lacks, and can choose the wrong order."], "caution": "The crystal's structure or ground state is in some doubt; see the notes after the results.", "structure": {"cell": {"a": 4.169, "c": 20.473}, "sites": [["Zr", "3a", 0, 0, 0], ["Co", "6c", 0, 0, 0.1279], ["Co", "6c", 0, 0, 0.3804], ["Ga", "3b", 0, 0, 0.5], ["Ga", "6c", 0, 0, 0.2497]], "relaxed_in": "r²SCAN", "starting_structure": "a calculated one from the Alexandria database"}, "values": {"filled_shells": {"Zr 4d": {"electrons_per_atom": 3.3, "centre_eV": -3.05, "lower_mark_eV": -6.2, "upper_mark_eV": -1.2}, "Co 3d": {"electrons_per_atom": 7.9, "centre_eV": -2.08, "lower_mark_eV": -3.8, "upper_mark_eV": -0.9}, "Ga 4s": {"electrons_per_atom": 1.1, "centre_eV": -7.57, "lower_mark_eV": -10.1, "upper_mark_eV": -3.7}, "Ga 4p": {"electrons_per_atom": 2.4, "centre_eV": -4.06, "lower_mark_eV": -8.1, "upper_mark_eV": -1.4}}, "states_at_the_fermi_level_per_eV_per_atom": 0.27, "mean_states_per_eV_per_atom_in_ranges_from_the_fermi_level": {"−1.5 to 0 eV": 1.0, "−0.3 to 0 eV": 0.25, "0 to 0.3 eV": 0.33, "0 to 1.5 eV": 0.57}, "shares_at_the_fermi_level_percent": {"Co 3d": 58, "Ga 4p": 16, "Zr 4d": 12, "Ga 4s": 3, "the rest": 10}, "states_at_the_fermi_level_per_eV_per_atom_of_its_element": {"Zr 4d": 0.26, "Co 3d": 0.32, "Ga 4s": 0.024, "Ga 4p": 0.12}}, "ground_state": {"method": "r²SCAN", "program": "our DFT code", "energy_above_hull_meV_per_atom": 48, "magnetic_order": "antiferromagnetic"}, "repeats": [{"of": "the analysis of the shells", "report": ["Our own script projected VASP's r²SCAN states of our DFT code's structure on free atoms' orbitals, made orthogonal by Löwdin's method, so counts and shares are approximate.", "Filled states per atom, of the shells that this analysis covers, with their centre, and in brackets their mean energies around the 10% and the 90% mark: Zr 4d, 3.3 electrons at −3.06 eV (−6.22 to −1.23); Co 3d, 7.9 electrons at −2.09 eV (−3.80 to −0.88); Ga 4s, 1.1 electrons at −7.57 eV (−10.14 to −3.66); Ga 4p, 2.4 electrons at −4.09 eV (−8.12 to −1.36).", "Energies are from the Fermi level, and states are counted down to −12 eV, or −17 for Zr 4d, Ga 4s and Ga 4p. A shell may have gaps between its marks, and a little weight in a distant band can pull either one far out."]}, {"of": "the analysis of the Fermi level", "report": ["Our own script projected VASP's r²SCAN states of our DFT code's structure on free atoms' orbitals, made orthogonal by Löwdin's method, so counts and shares are approximate.", "States at the Fermi level, per eV and per atom of each element: Zr 4d 0.257, Co 3d 0.316, Ga 4s 0.024 and Ga 4p 0.119. So the states there are 12% Zr 4d, 58% Co 3d, 3% Ga 4s, 16% Ga 4p and 10% in other orbitals.", "All the states, of both spins, per eV and atom: 0.272 at the Fermi level. Below it they average 0.254 over 0.3 eV and 0.999 over 1.5 eV, and above it 0.331 and 0.563.", "Within 1.5 eV of the Fermi level, and averaged over about 0.1 eV, that density is highest (2.24) at the lower end of that range. It is lowest (0.25) at −0.15 eV."]}], "notes_on_the_results": {"notes": ["Within 1.5 eV of the Fermi level the density of states, per eV and atom and averaged over about 0.1 eV, is highest (2.23) at −1.45 eV. Within 1.5 eV of the Fermi level it is lowest (0.25) at −0.15 eV.", "The remaining notes are on the crystal's structure and ground state.", "In its magnetic order, a distortion strains the crystal by up to 2.5% and shifts atoms by up to 0.03 Å, which is averaged out in the structure that is given."]}, "run_times": {"this_property": ["Our DFT code, r²SCAN single point with density of states (16 atoms, 225 k-points, 1,600-point k-mesh for the density of states, spin-polarised): 2.1 min on 16 vCPUs (AMD EPYC)."]}}